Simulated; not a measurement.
{"formula": "Bi3Al5O12", "space_group": "Ia-3d", "property": "infrared spectrum", "method": {"name": "r²SCAN, from the harmonic vibrations at Γ and the Born charges", "program": "dft", "known_error": "In our tests of r²SCAN on 200 measured infrared and Raman lines of 41 crystals, half of the frequencies were within 1.6% and nine in ten within 7%, soft ones worst, but no intensity was compared with a measurement."}, "notes": ["By symmetry, the optical modes are 3A1g + 8Eg + 14T2g, seen in Raman spectra alone; 17T1u, seen in infrared spectra alone; and 5A1u + 5A2g + 5A2u + 10Eu + 14T1g + 16T2u, seen in neither.", "Only a few kinds of bond are examined in naming a mode's motion, so it may also stretch others.", "The lines are at their harmonic, transverse frequencies. Stability away from Γ wasn't calculated. Intensities are areas, averaged over directions and for a mole of the formula as it's written. A relative one has the largest as 100, and is null where symmetry forbids the line. Only the main shares of the kinetic energy are given.", "The values leave out spin–orbit coupling.", "The remaining notes are on the crystal's structure and ground state.", "With spin–orbit coupling a gap in r²SCAN is usually too narrow, so it needn't be nearer the real one than the gap without."], "caution": "Some of these results are doubtful; see the notes after them.", "values": {"infrared_active_lines": 17, "strongest_line_cm-1": 414, "its_intensity_km_per_mol": 3733, "total_intensity_km_per_mol": 18849, "highest_polar_longitudinal_frequency_cm-1": 800, "lines": [{"frequency_cm-1": 49, "symmetry": "T2g", "relative_intensity": null, "raman_active": true, "kinetic_energy": "Bi 96%"}, {"frequency_cm-1": 50, "symmetry": "T1u", "relative_intensity": 0, "raman_active": false, "kinetic_energy": "Bi 97%"}, {"frequency_cm-1": 56, "symmetry": "T2u", "relative_intensity": null, "raman_active": false, "kinetic_energy": "Bi 98%"}, {"frequency_cm-1": 60, "symmetry": "T1g", "relative_intensity": null, "raman_active": false, "kinetic_energy": "Bi 97%"}, {"frequency_cm-1": 72, "symmetry": "T1g", "relative_intensity": null, "raman_active": false, "kinetic_energy": "Bi 99%"}, {"frequency_cm-1": 85, "symmetry": "T1u", "relative_intensity": 33, "raman_active": false, "kinetic_energy": "Bi 75%, O 15%"}, {"frequency_cm-1": 92, "symmetry": "A2g", "relative_intensity": null, "raman_active": false, "kinetic_energy": "Bi 94%"}, {"frequency_cm-1": 92, "symmetry": "Eg", "relative_intensity": null, "raman_active": true, "kinetic_energy": "Bi 90%"}, {"frequency_cm-1": 95, "symmetry": "A2u", "relative_intensity": null, "raman_active": false, "kinetic_energy": "Bi 89%"}, {"frequency_cm-1": 110, "symmetry": "T2u", "relative_intensity": null, "raman_active": false, "kinetic_energy": "Bi 90%"}, {"frequency_cm-1": 114, "symmetry": "T1u", "relative_intensity": 51, "raman_active": false, "kinetic_energy": "Bi 45%, O 32%, Al 22%"}, {"frequency_cm-1": 131, "symmetry": "T2g", "relative_intensity": null, "raman_active": true, "kinetic_energy": "Bi 96%"}, {"frequency_cm-1": 133, "symmetry": "Eu", "relative_intensity": null, "raman_active": false, "kinetic_energy": "Bi 95%"}, {"frequency_cm-1": 147, "symmetry": "T1g", "relative_intensity": null, "raman_active": false, "kinetic_energy": "Bi 96%"}, {"frequency_cm-1": 173, "symmetry": "T2u", "relative_intensity": null, "raman_active": false, "kinetic_energy": "O 63%, Al 31%"}, {"frequency_cm-1": 181, "symmetry": "T1u", "relative_intensity": 4, "raman_active": false, "kinetic_energy": "O 52%, Al 47%"}, {"frequency_cm-1": 197, "symmetry": "A2g", "relative_intensity": null, "raman_active": false, "kinetic_energy": "O 97%"}, {"frequency_cm-1": 206, "symmetry": "T1g", "relative_intensity": null, "raman_active": false, "kinetic_energy": "O 66%, Al 32%"}, {"frequency_cm-1": 213, "symmetry": "T2g", "relative_intensity": null, "raman_active": true, "kinetic_energy": "O 65%, Al 34%"}, {"frequency_cm-1": 223, "symmetry": "A2u", "relative_intensity": null, "raman_active": false, "kinetic_energy": "O 84%"}, {"frequency_cm-1": 227, "symmetry": "Eu", "relative_intensity": null, "raman_active": false, "kinetic_energy": "O 51%, Al 48%"}, {"frequency_cm-1": 228, "symmetry": "T2u", "relative_intensity": null, "raman_active": false, "kinetic_energy": "O 90%"}, {"frequency_cm-1": 230, "symmetry": "T1u", "relative_intensity": 4, "raman_active": false, "kinetic_energy": "O 81%"}, {"frequency_cm-1": 237, "symmetry": "T2g", "relative_intensity": null, "raman_active": true, "kinetic_energy": "O 66%, Al 32%"}, {"frequency_cm-1": 240, "symmetry": "Eg", "relative_intensity": null, "raman_active": true, "kinetic_energy": "O 90%"}, {"frequency_cm-1": 254, "symmetry": "T1g", "relative_intensity": null, "raman_active": false, "kinetic_energy": "O 75%, Al 24%"}, {"frequency_cm-1": 269, "symmetry": "T1u", "relative_intensity": 14, "raman_active": false, "kinetic_energy": "O 76%, Al 22%"}, {"frequency_cm-1": 270, "symmetry": "T2u", "relative_intensity": null, "raman_active": false, "kinetic_energy": "Al 56%, O 43%"}, {"frequency_cm-1": 271, "symmetry": "T1g", "relative_intensity": null, "raman_active": false, "kinetic_energy": "O 87%"}, {"frequency_cm-1": 273, "symmetry": "T2g", "relative_intensity": null, "raman_active": true, "kinetic_energy": "O 92%"}, {"frequency_cm-1": 277, "symmetry": "T2u", "relative_intensity": null, "raman_active": false, "kinetic_energy": "O 50%, Al 50%"}, {"frequency_cm-1": 286, "symmetry": "A2u", "relative_intensity": null, "raman_active": false, "kinetic_energy": "O 100%"}, {"frequency_cm-1": 299, "symmetry": "A1u", "relative_intensity": null, "raman_active": false, "kinetic_energy": "O 58%, Al 42%"}, {"frequency_cm-1": 303, "symmetry": "Eg", "relative_intensity": null, "raman_active": true, "kinetic_energy": "O 96%"}, {"frequency_cm-1": 306, "symmetry": "T1u", "relative_intensity": 83, "raman_active": false, "kinetic_energy": "O 62%, Al 38%"}, {"frequency_cm-1": 312, "symmetry": "Eu", "relative_intensity": null, "raman_active": false, "kinetic_energy": "Al 60%, O 38%"}, {"frequency_cm-1": 325, "symmetry": "T1g", "relative_intensity": null, "raman_active": false, "kinetic_energy": "O 85%, Al 15%"}, {"frequency_cm-1": 326, "symmetry": "T2u", "relative_intensity": null, "raman_active": false, "kinetic_energy": "O 60%, Al 40%"}, {"frequency_cm-1": 329, "symmetry": "Eu", "relative_intensity": null, "raman_active": false, "kinetic_energy": "O 85%"}, {"frequency_cm-1": 334, "symmetry": "T1g", "relative_intensity": null, "raman_active": false, "kinetic_energy": "O 92%"}, {"frequency_cm-1": 336, "symmetry": "A1g", "relative_intensity": null, "raman_active": true, "kinetic_energy": "O 100%"}, {"frequency_cm-1": 340, "symmetry": "T2g", "relative_intensity": null, "raman_active": true, "kinetic_energy": "O 69%, Al 30%"}, {"frequency_cm-1": 345, "symmetry": "T1u", "relative_intensity": 12, "raman_active": false, "kinetic_energy": "Al 60%, O 39%"}, {"frequency_cm-1": 347, "symmetry": "T2u", "relative_intensity": null, "raman_active": false, "kinetic_energy": "O 64%, Al 35%"}, {"frequency_cm-1": 361, "symmetry": "T1g", "relative_intensity": null, "raman_active": false, "kinetic_energy": "O 89%"}, {"frequency_cm-1": 365, "symmetry": "Eg", "relative_intensity": null, "raman_active": true, "kinetic_energy": "O 96%"}, {"frequency_cm-1": 369, "symmetry": "T2g", "relative_intensity": null, "raman_active": true, "kinetic_energy": "O 71%, Al 28%"}, {"frequency_cm-1": 379, "symmetry": "A1u", "relative_intensity": null, "raman_active": false, "kinetic_energy": "Al 55%, O 45%"}, {"frequency_cm-1": 381, "symmetry": "T1u", "relative_intensity": 1, "raman_active": false, "kinetic_energy": "O 80%, Al 20%"}, {"frequency_cm-1": 389, "symmetry": "Eu", "relative_intensity": null, "raman_active": false, "kinetic_energy": "O 71%, Al 29%", "motion": "stretches Al–O"}, {"frequency_cm-1": 389, "symmetry": "A2g", "relative_intensity": null, "raman_active": false, "kinetic_energy": "O 60%, Al 36%"}, {"frequency_cm-1": 395, "symmetry": "T1g", "relative_intensity": null, "raman_active": false, "kinetic_energy": "O 71%, Al 29%"}, {"frequency_cm-1": 406, "symmetry": "T2g", "relative_intensity": null, "raman_active": true, "kinetic_energy": "O 76%, Al 23%"}, {"frequency_cm-1": 412, "symmetry": "T2u", "relative_intensity": null, "raman_active": false, "kinetic_energy": "O 56%, Al 43%"}, {"frequency_cm-1": 414, "symmetry": "T1u", "relative_intensity": 100, "raman_active": false, "kinetic_energy": "O 53%, Al 46%", "motion": "stretches Al–O"}, {"frequency_cm-1": 422, "symmetry": "A1u", "relative_intensity": null, "raman_active": false, "kinetic_energy": "O 68%, Al 32%"}, {"frequency_cm-1": 423, "symmetry": "T2g", "relative_intensity": null, "raman_active": true, "kinetic_energy": "O 88%"}, {"frequency_cm-1": 427, "symmetry": "T2u", "relative_intensity": null, "raman_active": false, "kinetic_energy": "Al 85%", "motion": "stretches Al–O"}, {"frequency_cm-1": 430, "symmetry": "T1u", "relative_intensity": 37, "raman_active": false, "kinetic_energy": "Al 79%, O 21%", "motion": "stretches Al–O"}, {"frequency_cm-1": 430, "symmetry": "Eu", "relative_intensity": null, "raman_active": false, "kinetic_energy": "O 60%, Al 40%"}, {"frequency_cm-1": 437, "symmetry": "A2u", "relative_intensity": null, "raman_active": false, "kinetic_energy": "Al 89%", "motion": "stretches Al–O"}, {"frequency_cm-1": 446, "symmetry": "T1u", "relative_intensity": 1, "raman_active": false, "kinetic_energy": "O 77%, Al 22%"}, {"frequency_cm-1": 449, "symmetry": "Eg", "relative_intensity": null, "raman_active": true, "kinetic_energy": "O 61%, Al 36%"}, {"frequency_cm-1": 478, "symmetry": "T1u", "relative_intensity": 13, "raman_active": false, "kinetic_energy": "Al 59%, O 39%", "motion": "stretches Al–O"}, {"frequency_cm-1": 478, "symmetry": "T2u", "relative_intensity": null, "raman_active": false, "kinetic_energy": "O 87%"}, {"frequency_cm-1": 481, "symmetry": "Eu", "relative_intensity": null, "raman_active": false, "kinetic_energy": "O 71%, Al 29%"}, {"frequency_cm-1": 483, "symmetry": "A2g", "relative_intensity": null, "raman_active": false, "kinetic_energy": "O 70%, Al 30%"}, {"frequency_cm-1": 486, "symmetry": "T2g", "relative_intensity": null, "raman_active": true, "kinetic_energy": "O 93%"}, {"frequency_cm-1": 495, "symmetry": "Eg", "relative_intensity": null, "raman_active": true, "kinetic_energy": "O 98%"}, {"frequency_cm-1": 499, "symmetry": "T1u", "relative_intensity": 6, "raman_active": false, "kinetic_energy": "O 54%, Al 44%"}, {"frequency_cm-1": 502, "symmetry": "T1g", "relative_intensity": null, "raman_active": false, "kinetic_energy": "O 95%"}, {"frequency_cm-1": 519, "symmetry": "A1g", "relative_intensity": null, "raman_active": true, "kinetic_energy": "O 100%"}, {"frequency_cm-1": 520, "symmetry": "T2u", "relative_intensity": null, "raman_active": false, "kinetic_energy": "O 73%, Al 26%"}, {"frequency_cm-1": 541, "symmetry": "T2u", "relative_intensity": null, "raman_active": false, "kinetic_energy": "O 72%, Al 28%", "motion": "stretches Al–O"}, {"frequency_cm-1": 553, "symmetry": "T2g", "relative_intensity": null, "raman_active": true, "kinetic_energy": "O 82%, Al 17%"}, {"frequency_cm-1": 566, "symmetry": "Eu", "relative_intensity": null, "raman_active": false, "kinetic_energy": "O 73%, Al 25%"}, {"frequency_cm-1": 598, "symmetry": "A1u", "relative_intensity": null, "raman_active": false, "kinetic_energy": "O 70%, Al 30%", "motion": "stretches Al–O"}, {"frequency_cm-1": 659, "symmetry": "T1g", "relative_intensity": null, "raman_active": false, "kinetic_energy": "O 64%, Al 36%", "motion": "stretches Al–O"}, {"frequency_cm-1": 669, "symmetry": "T2g", "relative_intensity": null, "raman_active": true, "kinetic_energy": "O 63%, Al 37%", "motion": "stretches Al–O"}, {"frequency_cm-1": 675, "symmetry": "T1u", "relative_intensity": 80, "raman_active": false, "kinetic_energy": "O 65%, Al 35%", "motion": "stretches Al–O"}, {"frequency_cm-1": 677, "symmetry": "T2u", "relative_intensity": null, "raman_active": false, "kinetic_energy": "O 72%, Al 28%", "motion": "stretches Al–O"}, {"frequency_cm-1": 685, "symmetry": "Eg", "relative_intensity": null, "raman_active": true, "kinetic_energy": "O 100%", "motion": "stretches Al–O"}, {"frequency_cm-1": 689, "symmetry": "T2g", "relative_intensity": null, "raman_active": true, "kinetic_energy": "O 58%, Al 41%", "motion": "stretches Al–O"}, {"frequency_cm-1": 693, "symmetry": "T1g", "relative_intensity": null, "raman_active": false, "kinetic_energy": "O 91%", "motion": "stretches Al–O"}, {"frequency_cm-1": 696, "symmetry": "T1u", "relative_intensity": 43, "raman_active": false, "kinetic_energy": "O 65%, Al 35%", "motion": "stretches Al–O"}, {"frequency_cm-1": 718, "symmetry": "T2u", "relative_intensity": null, "raman_active": false, "kinetic_energy": "O 66%, Al 33%", "motion": "stretches Al–O"}, {"frequency_cm-1": 719, "symmetry": "Eu", "relative_intensity": null, "raman_active": false, "kinetic_energy": "O 84%", "motion": "stretches Al–O"}, {"frequency_cm-1": 720, "symmetry": "Eg", "relative_intensity": null, "raman_active": true, "kinetic_energy": "O 56%, Al 44%", "motion": "stretches Al–O"}, {"frequency_cm-1": 723, "symmetry": "Eu", "relative_intensity": null, "raman_active": false, "kinetic_energy": "O 64%, Al 36%", "motion": "stretches Al–O"}, {"frequency_cm-1": 726, "symmetry": "A2u", "relative_intensity": null, "raman_active": false, "kinetic_energy": "O 99%", "motion": "stretches Al–O"}, {"frequency_cm-1": 740, "symmetry": "T2u", "relative_intensity": null, "raman_active": false, "kinetic_energy": "O 86%", "motion": "stretches Al–O"}, {"frequency_cm-1": 745, "symmetry": "T1u", "relative_intensity": 22, "raman_active": false, "kinetic_energy": "O 67%, Al 33%", "motion": "stretches Al–O"}, {"frequency_cm-1": 751, "symmetry": "A1g", "relative_intensity": null, "raman_active": true, "kinetic_energy": "O 100%", "motion": "stretches Al–O"}, {"frequency_cm-1": 758, "symmetry": "T1g", "relative_intensity": null, "raman_active": false, "kinetic_energy": "O 80%, Al 20%", "motion": "stretches Al–O"}, {"frequency_cm-1": 805, "symmetry": "T2g", "relative_intensity": null, "raman_active": true, "kinetic_energy": "O 69%, Al 31%", "motion": "stretches Al–O"}, {"frequency_cm-1": 806, "symmetry": "A2g", "relative_intensity": null, "raman_active": false, "kinetic_energy": "O 71%, Al 29%", "motion": "stretches Al–O"}, {"frequency_cm-1": 820, "symmetry": "A1u", "relative_intensity": null, "raman_active": false, "kinetic_energy": "O 58%, Al 42%", "motion": "stretches Al–O"}]}, "structure": {"cell": {"a": 12.269}, "sites": [["Bi", "24c", 0.125, 0, 0.25], ["Al", "16a", 0, 0, 0], ["Al", "24d", 0.375, 0, 0.25], ["O", "96h", 0.0343, 0.0464, 0.6468]], "relaxed_in": "r²SCAN", "starting_structure": "a calculated one from the Alexandria database"}, "ground_state": {"method": "r²SCAN", "program": "dft", "energy_above_hull_meV_per_atom": 59, "magnetic_order": "none"}, "notes_on_the_results": {"notes": ["The second strongest line, at 306 cm⁻¹, is 83% as strong as the strongest, so a small error could make them change places.", "The Born charges, as means over directions and each element's atoms, are 4.73 for Bi, 2.94 for Al and −2.41 for O. A line's dipole needn't follow from the mean Born charges, since their principal values run from 2.46 to 4.00 for Al and from −2.85 to −1.98 for O. A flat surface's strongest phonon polariton, at which the permittivity is −1, lies at 779 cm⁻¹, and most of its motion is that of lines of higher frequency than the one at 414 cm⁻¹.", "The remaining notes are on the crystal's structure and ground state.", "The ground state's band edges weren't searched for again with spin–orbit coupling, so its gap with that may be too wide.", "Without spin–orbit coupling, a wide gap in r²SCAN of an oxide of Bi is typically within about 10% of the measured edge of absorption."]}, "run_times": {"this_property": ["r²SCAN DFPT Γ-point phonons, permittivity and Born charges with their ground state (80 atoms, 3×3×3 k-mesh, further k-points of its own for the field's response): 4.6 min on 16 vCPUs (AMD EPYC)."]}}